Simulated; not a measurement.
{"formula": "PuPdPH", "space_group": "P-6m2", "property": "electric field gradients and quadrupole couplings", "method": {"name": "r²SCAN", "program": "dft", "known_error": "These runs use the DFT code's usual PAW data, as the ground state did."}, "notes": ["The gradients are for atoms at rest. Vzz is the tensor's principal value of largest size. A coupling is the size of eQVzz/h, for the isotope's tabulated quadrupole moment Q (Stone, IAEA, INDC(NDS)-0833, 2021).", "Spin–orbit coupling is left out, which can move the gradients at and beside Pu. In our tests it moved some heavy elements' by next to nothing, and Bi's in Bi₂Se₃ by over half.", "Our tests had no ²H.", "The remaining notes are on the crystal's structure and ground state.", "A partly filled 5f shell has several states in r²SCAN, and a calculation can end in one that is up to 0.1 eV per atom above the lowest, with another gap and another ranking of the magnetic orders. In our tests, r²SCAN's volumes for metals with moments on plutonium ran from 6% too small to 10% too large.", "The ground state's moments on plutonium are the spins alone, without the orbital moments that spin–orbit coupling brings. The real moments on plutonium, and their order, may be quite different, and in many such metals they vanish.", "DFT can miss strong correlation in the 5f bands of plutonium, so the real states at the Fermi level may be quite different.", "r²SCAN can give a metal moments that are too large, or that the real one lacks, and can choose the wrong order."], "caution": "Some of these results are doubtful; see the notes after them.", "structure": {"cell": {"a": 4.208, "c": 3.923}, "sites": [["Pu", "1a", 0, 0, 0], ["Pd", "1d", "1/3", "2/3", 0.5], ["P", "1f", "2/3", "1/3", 0.5], ["H", "1c", "1/3", "2/3", 0]], "relaxed_in": "r²SCAN", "starting_structure": "a calculated one from the Alexandria database"}, "values": {"sites": {"Pu": {"Vzz_1e21_V_per_m2": null}, "Pd": {"Vzz_1e21_V_per_m2": null}, "P": {"Vzz_1e21_V_per_m2": -4.49, "asymmetry": 0.04}, "H": {"Vzz_1e21_V_per_m2": -0.08, "asymmetry": 0.77, "Vzz_axis": "along c (towards a neighbouring Pd)", "isotope": "2H", "quadrupole_coupling_size_MHz": 0.0056, "highest_NQR_line_MHz": 0.0053}}}, "ground_state": {"method": "r²SCAN", "program": "dft", "energy_above_hull_meV_per_atom": 0, "magnetic_order": "ferrimagnetic"}, "notes_on_the_results": {"notes": ["In 10²¹ V/m², Vzz comes out as +17.9 (asymmetry 0.58) at Pu. That isn't given as a value, since the f shell may be partly filled, and this calculation can't be relied on for which of its orbitals are filled.", "In 10²¹ V/m², Vzz comes out as +4.62 (asymmetry 0.30) at Pd. That isn't given as a value, since it's what is left of large parts that cancel, on which our codes have disagreed.", "At P, a coarser mesh of k-points may change the gradient by up to a quarter, or by 0.04 × 10²¹ V/m² where it is small.", "The gradients are those of the magnetic state, whose order, uneven filling of the orbitals or slight distortion can give a site a gradient or an asymmetry that the structure's symmetry forbids. Where it makes a site's atoms differ, the largest is given. Vzz runs from −0.081 to −0.070 at H, from −13.1 to +17.9 at Pu and from −4.49 to −4.20 at P. An NQR line leaves out the hyperfine field of that order, which would split it.", "The remaining notes are on the crystal's structure and ground state.", "In its magnetic order, a distortion shifts atoms by up to 0.05 Å, which is averaged out in the structure that is given."]}, "run_times": {"this_property": ["r²SCAN single point with electric field gradients (16 atoms, 780 k-points, spin-polarised): 2.2 min on 16 vCPUs (Intel Xeon).", "r²SCAN single point with electric field gradients on a coarser k-mesh as a check (16 atoms, 360 k-points, spin-polarised): 5.8 min on 4 vCPUs (Intel Xeon).", "Together these used 59 vCPU-minutes."]}}